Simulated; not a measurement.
{"material": "amorphous Hf₃₀Sr₂₉Al₂₁Ti₂₀ oxide", "family": "amorphous high-κ oxides", "design": {"base": "Al", "second": "Hf", "second_percent": 30, "third": "Sr", "third_percent": 29, "fourth": "Ti", "fourth_percent": 20, "nitrogen": 0}, "nominal_atomic_percent": {"Al": 8.06, "Hf": 11.52, "O": 61.61, "Sr": 11.13, "Ti": 7.68}, "method": "The learned potential PET-MAD-S 1.6 cooled 6 melts of about 99 atoms (starting temperature 4400 to 4500 K) at 96 to 99 K/ps, with its pressure corrected to DFT's, to 45% of their starting temperature, and then to 300 K in a few ps. r²SCAN+rVV10 then relaxed each glass's atoms and volume at 0 K. Springs kept the hot anions from pairing. So fast a quench leaves more disorder than a real glass has, and the composition may really crystallise or unmix. VASP then calculated the cells in r²SCAN+rVV10 at one k-point, without spin. A cell counts as relaxed if no force is over 0.15 eV/Å. A learned potential proposes how the ions follow a strain or a field, and directions in which it slides are pinned. That can leave one cell's modulus a fifth too high. The moduli are Voigt's averages, an upper bound. Neighbours are counted within 1.32 times the cation's usual distance to its three nearest anions, and their means are over the cations. The mean bond length averages each kind of bond's median. The formation energy is from the elements' crystals and molecules, whose runs had their own cutoff and k-meshes, with no correction. The electrons' responses are plain r²SCAN's. The spectrum is of independent electrons on a finer mesh, with the empty bands raised by HSE06's shift. Tauc's line is fitted where α is 30,000 to 200,000 per cm, and no gap is given where it ends well below the cells' lowest transitions. The index is at 633 nm, from ε∞ in a finite field, with that spectrum's dispersion.", "check_against_measurements": {"summary": "Against measurements on dense films and bulk glasses of oxides and oxynitrides, this method's mean error, and its root-mean-square error in a change, were: density 1% low and 5% (45 cases); Young's modulus 18% low and 21% (29 cases); index 1% high and 3% (34 cases); dielectric constant κ 3% low and 37% (76 cases); Tauc gap 13% low and 23% (31 cases, and 1 with no value). Over amorphous materials of all sorts, they were 1% high and 2% for 50 bond lengths, and 1% high and 13% for 53 coordination numbers. No formation energy or thermal conductivity was compared.", "properties": {"density": {"bar": "met", "least_change_taken_as_resolved": "12%"}, "Young's modulus": {"bar": "missed, with an error in a change of 21% (23% among films), against a bar of 11% and 64% for predicting no change", "least_change_taken_as_resolved": "26%"}, "refractive index": {"bar": "missed, with an error in a change of 4.1% among films, against a bar of 3.5% and 19% for predicting no change", "least_change_taken_as_resolved": "7%"}, "dielectric constant κ": {"bar": "missed, with an error in a change of 37% (45% among films), against a bar of 15% and 90% for predicting no change", "least_change_taken_as_resolved": "57%"}, "Tauc gap": {"bar": "missed, with an error in a change of 23%, against a bar of 9% and 39% for predicting no change", "least_change_taken_as_resolved": "26%"}, "mean bond length": {"bar": "missed, with an error in a change of 2.7% among films, against a bar of 2% and 22% for predicting no change", "least_change_taken_as_resolved": "4%"}, "mean coordination number": {"bar": "missed, with an error in a change of 13% (15% among films), against a bar of 10% and 69% for predicting no change", "least_change_taken_as_resolved": "17%"}}}, "density_g_per_cm3": {"mean": 5.568, "standard_error": 0.046, "cells": 6}, "youngs_modulus_gpa": {"mean": 95.128, "standard_error": 3.999, "cells": 6}, "refractive_index": {"mean": 1.917, "standard_error": 0.01, "cells": 4}, "static_dielectric_constant": {"mean": 13.723, "standard_error": 0.168, "cells": 4}, "tauc_gap_ev": {"mean": 4.698, "standard_error": 0.103, "cells": 4}, "mean_coordination": {"mean": 5.803, "standard_error": 0.053, "cells": 6}, "mean_bond_length_angstrom": {"mean": 2.185, "standard_error": 0.009, "cells": 6}, "formation_energy_ev_per_atom": {"mean": -3.456, "standard_error": 0.004, "cells": 6}, "reuss_lower_bound_on_youngs_modulus_gpa": 85.958, "neighbours": {"Al": {"O": {"number": 4.292, "median_distance_angstrom": 1.778}}, "Hf": {"O": {"number": 6.088, "median_distance_angstrom": 2.091}}, "O": {"Al": {"number": 0.563, "median_distance_angstrom": 1.778}, "Hf": {"number": 1.131, "median_distance_angstrom": 2.091}, "Sr": {"number": 1.29, "median_distance_angstrom": 2.583}, "Ti": {"number": 0.631, "median_distance_angstrom": 1.904}}, "Sr": {"O": {"number": 7.152, "median_distance_angstrom": 2.583}}, "Ti": {"O": {"number": 5.022, "median_distance_angstrom": 1.904}}}, "spectrum": {"note": "Near and below the gap it includes the defect states that so fast a quench leaves.", "photon_energy_ev": [3.7, 4.2, 4.7, 5.2, 5.7, 6.2, 6.7, 7.2, 7.7], "epsilon_2": [0.0, 0.001, 0.03, 0.285, 1.018, 1.757, 2.161, 2.696, 3.446]}, "notes_on_the_results": {"remarks": ["HSE06's highest filled and lowest empty levels at Γ, which may be a defect's, lie 4.30, 4.67, 4.39, 4.83 eV apart in the cells. It puts the six levels on each side of the gap 1.24 eV further apart, on average, than r²SCAN does.", "Tauc's line is fitted to the cells' mean r²SCAN spectrum of independent electrons, raised by that much, where α is 30,000 to 200,000 cm⁻¹. α first reaches 10,000 cm⁻¹ at 4.90 eV and 100,000 cm⁻¹ at 5.60 eV.", "The cells' own indices are 1.944, 1.914, 1.916, 1.894, and those cells' mean density is 5.542 g/cm³."]}, "run_times": ["melt and quench on the learned potential PET-MAD-S 1.6 (with VASP's single points, to correct its pressure), 6 runs (96 to 102 atoms): 7,700 to 10,337 s each on 4 vCPUs (AMD EPYC).", "r²SCAN+rVV10 relaxation in VASP, 6 runs (96 to 102 atoms): 389 to 2,246 s each on 16 vCPUs (AMD EPYC, Intel Xeon).", "r²SCAN response to a field in VASP, 4 runs (99 to 102 atoms): 1,329 to 2,145 s each on 16 vCPUs (AMD EPYC, Intel Xeon).", "r²SCAN+rVV10 force constants in VASP, 4 runs (99 to 102 atoms): 882 to 1,309 s each on 16 vCPUs (AMD EPYC, Intel Xeon).", "r²SCAN+rVV10 elastic constants in VASP, 6 runs (96 to 102 atoms): 1,088 to 1,919 s each on 16 vCPUs (AMD EPYC, Intel Xeon).", "HSE06 levels in VASP, 4 runs (99 to 102 atoms): 270 to 361 s each on 16 vCPUs (AMD EPYC).", "r²SCAN optical spectrum in VASP, 4 runs (99 to 102 atoms): 678 to 1,083 s each on 16 vCPUs (AMD EPYC)."]}